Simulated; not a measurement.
{"material": "amorphous Hf₆₁La₃₁Zr₈ oxide", "nominal_atomic_percent": {"Hf": 21.44, "La": 10.9, "O": 64.85, "Zr": 2.81}, "how_its_cells_were_made": "The learned potential PET-MAD-S 1.6 cooled 6 melts of about 99 atoms (starting temperature 4200 to 4500 K) at 97 to 280 K/ps, with its pressure corrected to DFT's, to 45% of their starting temperature, and then to 300 K in a few ps. VASP, in r²SCAN+rVV10 without spin, then relaxed each glass's atoms and volume at 0 K. Springs kept the hot anions from pairing. So fast a quench leaves more disorder than a real glass has, and the composition may really crystallise or unmix.", "cell": "Number 5 of 6. One cell's values scatter about the glass's.", "atoms_in_the_cell": {"Hf": 21, "La": 10, "O": 63, "Zr": 3}, "structure": {"method": "A learned potential's quench, last relaxed in r²SCAN+rVV10 by our DFT code.", "cubic_cell_side_angstrom": 11.04, "positions_angstrom": {"Hf": [[6.81, 3.81, 1.35], [4.93, 1.59, 9.27], [7.92, 2.91, 9.37], [4.03, 7.68, 6.72], [2.39, 0.89, 3.43], [1.27, 8.9, 5.11], [2.11, 6.66, 0.94], [3.13, 4.01, 6.71], [8.84, 8.43, 6.66], [3.97, 9.29, 2.48], [9.77, 5.24, 0.67], [1.99, 3.37, 9.48], [1.2, 3.62, 3.18], [8.44, 7.5, 9.63], [7.94, 1.23, 6.62], [2.0, 0.27, 10.98], [4.91, 10.6, 5.95], [6.52, 8.09, 4.43], [10.44, 1.81, 0.74], [2.23, 0.23, 7.19], [4.65, 8.95, 10.3]], "La": [[11.03, 3.0, 6.27], [9.71, 6.54, 3.9], [3.81, 5.66, 3.76], [10.1, 10.75, 9.05], [10.25, 8.76, 1.15], [4.79, 5.63, 9.66], [6.73, 5.11, 6.49], [0.85, 6.81, 8.68], [5.23, 2.26, 3.93], [7.07, 0.15, 0.77]], "O": [[9.23, 2.35, 7.86], [9.99, 8.35, 8.41], [7.7, 3.27, 5.33], [5.74, 8.88, 6.54], [8.84, 1.2, 10.51], [4.23, 0.45, 7.74], [2.27, 5.14, 10.38], [5.68, 9.23, 1.16], [6.36, 0.8, 5.52], [8.56, 10.15, 2.2], [10.38, 4.18, 4.25], [0.5, 2.21, 10.08], [5.41, 10.83, 10.07], [7.76, 7.57, 2.89], [7.03, 4.58, 8.75], [6.36, 7.74, 10.16], [9.7, 1.41, 2.58], [4.11, 0.37, 2.43], [8.42, 4.64, 2.42], [3.16, 1.78, 10.35], [10.79, 9.18, 3.57], [5.18, 9.66, 4.13], [1.36, 1.34, 1.62], [0.84, 1.9, 4.32], [6.11, 5.44, 0.5], [8.46, 6.83, 0.57], [10.93, 6.48, 1.79], [10.62, 7.76, 5.82], [5.21, 7.44, 2.9], [2.18, 5.09, 2.22], [8.64, 3.65, 0.09], [5.32, 6.69, 5.38], [1.0, 7.79, 10.72], [7.69, 7.24, 7.82], [3.82, 8.01, 8.72], [3.05, 9.51, 6.39], [9.31, 1.3, 5.11], [2.3, 9.92, 3.68], [6.23, 2.51, 10.74], [1.23, 4.53, 7.94], [3.96, 3.43, 8.63], [2.44, 7.28, 5.49], [6.67, 1.8, 8.17], [3.86, 5.75, 7.41], [8.0, 6.86, 5.4], [0.01, 10.81, 0.24], [3.12, 9.77, 0.46], [1.91, 4.35, 5.13], [10.94, 3.67, 1.48], [4.01, 7.18, 0.3], [8.17, 9.43, 4.91], [3.07, 2.83, 3.23], [1.58, 10.79, 9.01], [9.99, 5.92, 9.79], [5.55, 4.27, 2.81], [8.68, 9.33, 10.46], [2.6, 7.72, 2.53], [1.97, 2.23, 7.35], [7.17, 2.1, 2.48], [8.54, 10.48, 7.29], [0.61, 10.49, 6.23], [3.42, 0.86, 5.26], [4.75, 3.88, 5.62]], "Zr": [[6.49, 7.29, 1.28], [8.8, 2.93, 3.65], [9.44, 10.64, 3.85]]}}, "density": {"method": "The volume that VASP's r²SCAN+rVV10 gave after the learned potential's quench.", "known_error": "It was 4% from the measured density (root mean square) in 45 oxide glasses and dense films.", "g_per_cm3": 7.92}, "thermal_conductivity": {"method": "Calculated by the harmonic theory of Allen and Feldman, in r²SCAN+rVV10 without spin, by our plane-wave PAW DFT code. That relaxed the cell's atoms again at its volume, to 0.003 eV/Å, and found its force constants by perturbation theory, at 500 eV and Γ. They were interpolated to 4×4×4 wavevectors, with the long-ranged forces of the Born charges. A mode's diffusivity sums its couplings to the others by the heat flux, and we gave that sum's delta function a Gaussian's standard deviation of 1.1 meV, which is four spacings of the lower half of the modes. The modes have Bose–Einstein statistics, and the structure is frozen at every temperature. Anharmonicity, the long free paths of sound waves, any electrons' heat and a film's interfaces are left out.", "known_error": "It usually reads low, and it failed its check on films. For about 55 bulk oxide glasses at room temperature, it gave a median 0.8 of the measured value, and 0.65 to 1.1 for eight in ten. About a quarter of those were measured as diffusivities, which we multiplied by our own heat capacities. For 19 oxide and nitride films the median was 0.8 too, but that range was 0.5 to 1.6, and it predicted the changes between one laboratory's films no better than assuming none. In–Zn and In–Ga–Zn oxides read 0.45 to 0.75, and no oxide of Hf or Zr could be checked. Other temperatures are nearly unchecked, and the cold values can be much lower still, as Si₃N₄'s was at 100 K.", "at_300_k_w_per_m_k": 0.77, "along_x_y_and_z_at_300_k_w_per_m_k": [0.7, 0.763, 0.847], "by_temperature_w_per_m_k": {"100 K": 0.404, "150 K": 0.545, "200 K": 0.648, "250 K": 0.72, "300 K": 0.77, "400 K": 0.831, "500 K": 0.865, "600 K": 0.884}}, "dielectric_response": {"method": "Perturbation theory in r²SCAN+rVV10 by our DFT code, on a shifted 2×2×2 mesh, with the ions' part from the harmonic modes at Γ. One soft mode can dominate that part in a cell.", "known_error": "These weren't themselves checked against measurements. In 356 oxide cells both constants were a median 2% above those of a method in VASP, whose static constant erred by about 25% against measured oxides. That one was 1.6 to 1.8 times too high for five of nine films with much La or Zr, and only 0.4 to 0.6 of the four highest measured constants, those of Nb₂O₅, SrTa₂O₆, LaLuO₃ and a bismuth borate.", "electronic_dielectric_constant": 4.26, "static_dielectric_constant": 21.1, "mean_born_charges_e": {"Hf": 4.93, "La": 4.22, "O": -2.55, "Zr": 4.88}}, "notes_on_the_results": {"remarks": ["1 of the 6 melts showed Bragg peaks at first, and ended amorphous only when cooled again, faster."]}, "run_times": ["r²SCAN+rVV10 relaxation, perturbation theory with a field and Allen–Feldman sums in our DFT code (97 atoms): 799 s on 16 vCPUs (AMD EPYC)."]}